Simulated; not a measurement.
{"formula": "LuFe2O4", "space_group": "C2/m", "property": "electric field gradients and quadrupole couplings", "method": {"name": "r²SCAN+U (U = 2.5 eV on Fe)", "program": "dft", "known_error": "In our tests on 74 crystals, none a known magnet or with a U, 83 quadrupole couplings lay typically 10% from the measured ones, but small ones can be far off, and in four salts with nearly degenerate d orbitals Fe's Mössbauer splittings were mostly 1.6 to 3 times too large."}, "notes": ["The gradients are for atoms at rest. Vzz is the tensor's principal value of largest size. A coupling is the size of eQVzz/h, for the isotope's tabulated quadrupole moment Q (Stone, IAEA, INDC(NDS)-0833, 2021). A site's number counts its element's sites in the structure's order.", "Spin–orbit coupling is left out, which can move the gradients at and beside Lu. In our tests it moved some heavy elements' by next to nothing, and Bi's in Bi₂Se₃ by over half.", "The gradients are those of the magnetic state, whose order, uneven filling of the orbitals or slight distortion can give a site a gradient or an asymmetry that the structure's symmetry forbids. Where it makes a site's atoms differ, the largest is given. An NQR line leaves out the hyperfine field of that order, which would split it.", "The remaining notes are on the crystal's structure and ground state.", "r²SCAN+U can choose the wrong magnetic order, or give one to a crystal that really has none.", "With a U, an order of the d orbitals can distort a crystal far more than it really does."], "caution": "Some of these results are doubtful; see the notes after them.", "values": {"sites": {"Lu": {"Vzz_1e21_V_per_m2": 25.9, "asymmetry": 0.0, "isotope": "175Lu", "quadrupole_coupling_size_MHz": 2186, "highest_NQR_line_MHz": 468}, "Fe": {"Vzz_1e21_V_per_m2": 7.29, "asymmetry": 0.18}, "O1": {"Vzz_1e21_V_per_m2": -2.91, "asymmetry": 0.4, "Vzz_axis": "towards a neighbouring Fe", "isotope": "17O", "quadrupole_coupling_size_MHz": 1.8, "highest_NQR_line_MHz": 0.525}, "O2": {"Vzz_1e21_V_per_m2": 1.8, "asymmetry": 0.11, "Vzz_axis": "towards a neighbouring Fe", "isotope": "17O", "quadrupole_coupling_size_MHz": 1.11, "highest_NQR_line_MHz": 0.333}}}, "structure": {"cell": {"a": 5.972, "b": 3.451, "c": 8.577, "beta": 103}, "sites": [["Lu", "2a", 0, 0, 0], ["Fe", "4i", 0.2152, 0, 0.6418], ["O", "4i", 0.1294, 0, 0.3851], ["O", "4i", 0.2938, 0, 0.877]], "relaxed_in": "r²SCAN+U (U = 2.5 eV on Fe)", "starting_structure": "a calculated one from the Materials Project"}, "ground_state": {"method": "r²SCAN+U", "program": "dft", "energy_above_hull_meV_per_atom": 52, "magnetic_order": "antiferromagnetic"}, "notes_on_the_results": {"notes": ["By Löwdin's projections, O1's p orbital along the axis of Vzz holds 1.78 electrons, and the two across it 1.73 each on average; O2's p orbital along the axis of Vzz holds 1.68 electrons, and the two across it 1.71 each on average. These counts move charge from anions to cations, so they compare only between sites with like neighbours, and to about 0.03 electron. In our tests an imbalance of under 0.2 electron followed the gradient poorly.", "At Lu and Fe, a coarser mesh of k-points may change the gradient by up to a quarter, or by 0.04 × 10²¹ V/m² where it is small.", "The remaining notes are on the crystal's structure and ground state.", "The crystal's structure is within 0.1 Å of space group R-3m.", "The crystal's relaxation began in space group R-3m with 7 atoms in the primitive cell, and didn't keep that symmetry.", "Another structure of this formula, one from the Materials Project in space group P-1, lies 31 meV per atom below the crystal.", "The lowest calculated mixture of competing phases rests on the fitted energy of Fe, with which that metal's compounds are usually off by 0.1 eV for each of its atoms, and seldom by over 0.3. Alloys and other metal-rich compounds of Fe are left out in r²SCAN+U, and one of them might lower the mixture.", "The electrons with a U may settle in several states, and this is the lowest that a search found in this cell.", "The crystal comes out as a metal with its U, which suits insulators: a U favours moments, and an order of charges or orbitals that would open a gap can be missed."]}, "run_times": {"this_property": ["r²SCAN+U single point with electric field gradients, 2 runs (14 atoms, spin-polarised): 2.5 min (540 k-points) and 4.4 min (1,134 k-points) on 16 vCPUs (AMD EPYC).", "r²SCAN+U single point (14 atoms, 576 k-points, spin-polarised): 2.5 min on 16 vCPUs (AMD EPYC).", "Together these used 2.5 vCPU-hours."]}}